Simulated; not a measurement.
{"formula": "ScZrCoCu", "space_group": "F-43m", "property": "plasma frequency and Fermi velocity", "method": {"name": "r²SCAN", "program": "The DFT code and BoltzTraP2 26.3.1", "known_error": "In our tests on 28 metals, its plasma frequencies missed the measured ones by 13% in the median and were mostly too high, most of all in the magnets Fe and FeSn, at 1.7 and 2.6 times the measured."}, "notes": ["BoltzTraP2 interpolated the bands from 256 irreducible k-points. The sums over the Fermi surface are at 300 K, without spin–orbit coupling. The plasma frequency is Drude's, unscreened. All electrons are taken to have one mean free path λ, which isn't calculated. Correlations that make electrons heavier are left out.", "These are the figures of the magnetic order that is given, and can change much with that order.", "The remaining notes are on the crystal's structure and ground state.", "r²SCAN puts the magnetic metals Cr, Fe and Co too low in energy beside many of their compounds, so one that has been made can seem unstable, most of all where that element is among its competing phases.", "r²SCAN can give a metal moments that are too large, or that the real one lacks, and can choose the wrong order."], "values": {"plasma_frequency_eV": 4.41, "rms_fermi_velocity_1e5_m_per_s": 4.55, "resistivity_times_mean_free_path_1e-16_ohm_m2": 12.0, "spin_polarisation_of_current_percent": 37}, "structure": {"cell": {"a": 6.424}, "sites": [["Sc", "4a", 0, 0, 0], ["Zr", "4b", 0.5, 0.5, 0.5], ["Co", "4c", 0.25, 0.25, 0.25], ["Cu", "4d", 0.75, 0.75, 0.75]], "relaxed_in": "r²SCAN", "starting_structure": "a calculated one from the Alexandria database"}, "ground_state": {"method": "r²SCAN", "program": "dft", "energy_above_hull_meV_per_atom": 55, "magnetic_order": "ferromagnetic"}, "notes_on_the_results": {"notes": ["The mean plasma frequency is 3.65 eV for the majority spin and 2.47 eV for the minority spin, which add in squares. In these sums the two spins have 0.34 and 0.25 states per eV and atom, with root-mean-square velocities of 4.95 and 3.94 × 10⁵ m/s. With one relaxation time, the current's spin polarisation is 37%, in favour of the majority spin."]}, "run_times": {"this_property": ["r²SCAN single point with band energies, 2 runs (4 atoms, 16×16×16 k-mesh, spin-polarised): 26 s (bands at 120 k-points) and 29 s (bands at 47 k-points) on 4 vCPUs (AMD EPYC).", "r²SCAN single point with band energies, 3 runs (4 atoms, 16×16×16 k-mesh, spin-polarised): from 14 s (bands at 256 k-points) to 21 s (bands at 320 k-points) on 16 vCPUs (AMD EPYC), summing to 51 s.", "BoltzTraP2, band interpolation and Boltzmann transport, 3 runs (4 atoms, 8 bands): from 12 s (47 irreducible k-points) to 14 s (120 irreducible k-points) on 4 vCPUs (AMD EPYC), summing to 39 s.", "Together these used 20 vCPU-minutes."]}}